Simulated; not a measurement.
{"formula": "Ce4AmO9", "space_group": "Imm2", "property": "relaxed structure and formation energy", "method": {"name": "r²SCAN+U (U = 1 eV on Ce)", "program": "dft", "known_error": "On oxides and halides of Ce and uranium in our tests, it missed measured formation enthalpies by 0.04 eV per atom on average."}, "notes": ["One compound that might be among its lowest competing phases, Ce₅Am₁₁O₂₄ (structure by analogy, space group P1, with 40 atoms in its primitive cell), went uncalculated, so the energy above the hull may be too low.", "DFT took every step of the relaxation. No distortion of lower symmetry was looked for, except any that an order of spins or orbitals brings, so the crystal may be unstable against one.", "The values with spin–orbit coupling rest on a further run, with no atom moved and the spins started along c. All the others leave it out.", "The hull is built from a list of measured and predicted phases of these elements, in the same method. Most of those were relaxed by a learned potential and then loosely by DFT, which in a few left the potential's cell as it was.", "The energies of the metals with a U, and of O₂, F₂ and Cl₂, each have a shift that is fitted to measured formation enthalpies.", "The density takes Am's mass number as 243.", "The states at the Fermi level are averaged over about 0.1 eV.", "A label such as Ce1 counts that element's sites, in the structure's order.", "The formation energy is relative to Ce's fitted energy, distorted double hcp Am (antiferromagnetic in r²SCAN, unlike the real metal) and O₂'s fitted energy.", "Nearly all the compounds of Am from which the hull is built are copies of like elements' compounds, so a missing competing phase is likelier than usual.", "A partly filled 5f shell has several states in r²SCAN, and a calculation can end in one that is up to 0.1 eV per atom above the lowest, with another gap and another ranking of the magnetic orders. In our tests against measurement, r²SCAN bound trivalent americium too weakly, by about 0.8 eV for each Am atom, and tetravalent by 0.4. So it can make americium divalent where it really isn't.", "The moments on americium are the spins alone, without the orbital moment. In trivalent americium, the usual kind, the orbital moment cancels the spin, so americium may really have no moment.", "Americium has no stable isotope, so this crystal is radioactive.", "The formation energy isn't corrected for spin–orbit coupling.", "r²SCAN+U can choose the wrong magnetic order, or give one to a crystal that really has none.", "The moment on Ce is the spin alone, without the orbital moment, which opposes the spin and is usually larger."], "caution": "Some of these results are doubtful; see the notes after them.", "structure": {"cell": {"a": 3.814, "b": 19.574, "c": 5.524}, "sites": [["Ce", "4d", 0, 0.199, 0], ["Ce", "4d", 0, 0.3931, 0.0066], ["Am", "2a", 0, 0, 0.9528], ["O", "2b", 0, 0.5, 0.2135], ["O", "4d", 0, 0.0861, 0.2453], ["O", "4d", 0, 0.104, 0.7436], ["O", "4d", 0, 0.2984, 0.2498], ["O", "4d", 0, 0.3025, 0.7532]], "relaxed_in": "r²SCAN+U (U = 1 eV on Ce)", "before_relaxation": {"source": "a guess, made by putting other elements into another crystal's structure, with its cell estimated from like compounds, by learned potentials and a fit to DFT's volumes", "space_group": "Imm2", "cell": {"a": 3.804, "b": 19.679, "c": 5.532}, "sites": [["Ce", "4d", 0, 0.1997, 0], ["Ce", "4d", 0, 0.3931, 0.0051], ["Am", "2a", 0, 0, 0.9448], ["O", "2b", 0, 0.5, 0.2199], ["O", "4d", 0, 0.0837, 0.2508], ["O", "4d", 0, 0.106, 0.7428], ["O", "4d", 0, 0.2973, 0.2514], ["O", "4d", 0, 0.3036, 0.7524]]}}, "values": {"formation_energy_eV_per_atom": -3.68, "energy_above_hull_meV_per_atom": 25, "band_gap_eV": 0.0, "states_at_fermi_level_per_eV_per_atom": 0.59, "unenhanced_sommerfeld_coefficient_mJ_per_K2_per_mol_of_atoms": 1.39, "density_g_per_cm3": 7.63, "volume_Å3_per_atom": 14.73, "magnetic_order": "ferromagnetic", "kind_of_order_is_decided_in_this_method": true, "net_moment_μB_per_formula_unit": 7.0, "band_gap_with_spin_orbit_eV": 0.0, "states_at_fermi_level_with_spin_orbit_per_eV_per_atom": 0.68, "dimensions_of_bonding": 3, "is_polar": true, "nearest_neighbours_Å": {"Ce–O": 2.26, "Am–O": 2.32}, "neighbours": {"Ce1": "8 O at 2.34 to 2.59 Å [CeO₈ cube]", "Ce2": "7 O at 2.26 to 2.43 Å", "Am": "6 O (2 at 2.32 and 4 at 2.34 Å)", "O1": "2 Am at 2.32 Å and 2 Ce at 2.38 Å", "O2": "1 Am at 2.34 Å and 3 Ce (2 at 2.43 and 1 at 2.59 Å)", "O3": "3 Ce (2 at 2.31 and 1 at 2.34 Å) and 1 Am at 2.34 Å", "O4 and O5": "4 Ce at 2.26 to 2.44 Å"}, "shortest_distances_of_other_pairs_Å": {"Ce–Am": 3.75, "Ce–Ce": 3.78, "Am–Am": 3.81}, "lowest_mixture_of_other_formulas": [{"formula": "Ce11O20", "space_group": "P-1", "share_of_atoms": 0.791, "formation_energy_eV_per_atom": -3.804, "structure_is_from": "the Materials Project"}, {"formula": "Am7O12", "space_group": "R-3", "share_of_atoms": 0.194, "formation_energy_eV_per_atom": -3.3, "structure_is_by_analogy": true}, {"formula": "CeO2", "space_group": "Fm-3m", "share_of_atoms": 0.015, "formation_energy_eV_per_atom": -3.768, "structure_is_from": "the Materials Project"}], "energy_above_that_mixture_meV_per_atom": 25}, "notes_on_the_results": {"notes": ["Through its 8 O, Ce1 shares edges with 11 Ce and 1 Am. Through its 7 O, Ce2 shares edges with 7 Ce and 2 Am, and corners with 1 Ce and 2 Am. Through its 6 O, Am shares edges with 6 Ce, and corners with 4 Ce and 2 Am (Am–O–Am 111°).", "Another structure of this formula, one built by analogy in space group I-4, lies 12 meV per atom below the crystal. That structure has a formation energy of −3.693 eV per atom and 14.8 Å³ per atom, and is listed with 14 atoms in its primitive cell. On its own mesh of k-points, that structure's gap is zero in r²SCAN+U (a full calculation may find another magnetic order, and a gap that differs by about 1 eV).", "The relaxed crystal is itself among the listed phases, one built by analogy with a form of Ce₄SmO₉.", "In its magnetic order, a distortion strains the crystal by up to 0.2% and shifts atoms by up to 0.02 Å, which is averaged out in the structure that is given.", "Occupations of the f shells' natural orbitals, out of 1 for each spin, with U = 1 eV on Ce: half of Ce1, majority 0.26, 0.12, 0.06, 0.04, 0.03 × 3 and minority 0.11, 0.05 × 2, 0.03 × 4; half of Ce1, majority 0.42, 0.11, 0.05, 0.04, 0.03, 0.02 × 2 and minority 0.09, 0.04 × 2, 0.02 × 4; half of Ce2, majority 0.14, 0.12, 0.08, 0.05 × 3, 0.04 and minority 0.11, 0.06, 0.05, 0.04 × 2, 0.03 × 2; half of Ce2, majority 0.38, 0.10, 0.06, 0.05, 0.03 × 3 and minority 0.08, 0.04 × 2, 0.03 × 3, 0.02.", "The electrons with a U may settle in several states, and this is the lowest that a search found in this cell.", "r²SCAN puts the filled 5f levels of americium too high and the empty ones too low, which can close a gap, and then makes its magnetic order unreliable. Such salts are usually insulators, so the real crystal may well have a gap."]}, "run_times": {"relaxation_and_ground_state": ["r²SCAN+U single point, 10 runs (14 atoms, spin-polarised): from 1.7 min (25 k-points, light settings) to 9.8 min (40 k-points) on 4 vCPUs (Intel Xeon), summing to 46 min.", "r²SCAN+U single point, 27 runs (spin-polarised): from 1.7 min (14 atoms, 120 k-points, light settings) to 42 min (28 atoms, 320 k-points) on 16 vCPUs, summing to 3.1 h.", "r²SCAN+U single point (28 atoms, 320 k-points, spin-polarised): 52 min on 32 vCPUs (Intel Xeon).", "r²SCAN+U search for the lowest filling of the orbitals, 3 runs (14 atoms, 15 k-points, spin-polarised, light settings): 76 s to 5.9 min each on 4 vCPUs (Intel Xeon), summing to 11 min.", "r²SCAN+U relaxation, with its SCF unconverged, 2 runs (spin-polarised): 4.7 min (14 atoms, 240 k-points) and 20 min (28 atoms, 120 k-points) on 16 vCPUs (Intel Xeon).", "r²SCAN+U relaxation, 2 runs (14 atoms, spin-polarised): 4.5 min (192 k-points, 2 steps) and 53 min (240 k-points, 9 steps) on 16 vCPUs (Intel Xeon).", "r²SCAN+U relaxation (28 atoms, 120 k-points, spin-polarised, 7 steps): 57 min on 32 vCPUs (Intel Xeon).", "r²SCAN+U single point, with its SCF unconverged, 3 runs (spin-polarised): from 8.0 min (28 atoms, 60 k-points, light settings) to 16 min (28 atoms, 320 k-points) on 16 vCPUs, summing to 36 min.", "r²SCAN+U single point, with its SCF unconverged, 2 runs (56 atoms, 160 k-points, spin-polarised): 53 min to 2.7 h each on 32 vCPUs (Intel Xeon).", "r²SCAN+U single point, out of memory (56 atoms, 160 k-points, spin-polarised): 6 s on 32 vCPUs (Intel Xeon).", "r²SCAN+U single point with band energies, 3 runs (14 atoms, 640 k-points, spin-polarised): from 11 min (bands at 30 k-points) to 23 min (bands at 311 k-points) on 16 vCPUs (Intel Xeon), summing to 47 min.", "r²SCAN+U single point with density of states (14 atoms, 120 k-points, 960-point k-mesh for the density of states, spin-polarised): 3.8 min on 16 vCPUs (Intel Xeon).", "r²SCAN+U+SOC single point with density of states (14 atoms, 120 k-points, 960-point k-mesh for the density of states): 33 min on 16 vCPUs (Intel Xeon).", "Together these used 281 vCPU-hours."]}}